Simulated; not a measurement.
{"formula": "AgMo(SO4)2", "space_group": "C2/m", "property": "electric field gradients and quadrupole couplings", "method": {"name": "r²SCAN+U (U = 2.7 eV on Mo)", "program": "dft", "known_error": "In our tests on 74 crystals, none a known magnet or with a U, 83 quadrupole couplings lay typically 10% from the measured ones, but small ones can be far off, and in four salts with nearly degenerate d orbitals Fe's Mössbauer splittings were mostly 1.6 to 3 times too large."}, "notes": ["The gradients are for atoms at rest. Vzz is the tensor's principal value of largest size. A coupling is the size of eQVzz/h, for the isotope's tabulated quadrupole moment Q (Stone, IAEA, INDC(NDS)-0833, 2021). A site's number counts its element's sites in the structure's order.", "The gradients are those of the magnetic state, whose order, uneven filling of the orbitals or slight distortion can give a site a gradient or an asymmetry that the structure's symmetry forbids. Where it makes a site's atoms differ, the largest is given. An NQR line leaves out the hyperfine field of that order, which would split it.", "The remaining notes are on the crystal's structure and ground state.", "The gap in r²SCAN+U may be too narrow, but a U on Mo or W can also open a gap in a crystal that is really a metal.", "r²SCAN+U can choose the wrong magnetic order, or give one to a crystal that really has none."], "caution": "Some of these results are doubtful; see the notes after them.", "structure": {"cell": {"a": 8.206, "b": 5.316, "c": 7.377, "beta": 90.01}, "sites": [["Ag", "2a", 0, 0, 0], ["Mo", "2c", 0, 0, 0.5], ["S", "4i", 0.3586, 0, 0.7225], ["O", "4i", 0.2503, 0, 0.5619], ["O", "4i", 0.276, 0, 0.8949], ["O", "8j", 0.0336, 0.2726, 0.2916]], "relaxed_in": "r²SCAN+U (U = 2.7 eV on Mo)", "starting_structure": "a calculated one from the Alexandria database"}, "values": {"sites": {"Ag": {"Vzz_1e21_V_per_m2": -5.74, "asymmetry": 0.61}, "Mo": {"Vzz_1e21_V_per_m2": -1.17, "asymmetry": 0.86, "isotope": "95Mo", "quadrupole_coupling_size_MHz": 0.621, "highest_NQR_line_MHz": 0.168}, "S": {"Vzz_1e21_V_per_m2": -2.92, "asymmetry": 0.25, "isotope": "33S", "quadrupole_coupling_size_MHz": 4.9, "highest_NQR_line_MHz": 2.47}, "O1": {"Vzz_1e21_V_per_m2": 14.7, "asymmetry": 0.24, "Vzz_axis": "towards a neighbouring S", "isotope": "17O", "quadrupole_coupling_size_MHz": 9.07, "highest_NQR_line_MHz": 2.69}, "O2": {"Vzz_1e21_V_per_m2": 13.1, "asymmetry": 0.2, "Vzz_axis": "towards a neighbouring S", "isotope": "17O", "quadrupole_coupling_size_MHz": 8.13, "highest_NQR_line_MHz": 2.42}, "O3": {"Vzz_1e21_V_per_m2": 14.5, "asymmetry": 0.29, "Vzz_axis": "towards a neighbouring S", "isotope": "17O", "quadrupole_coupling_size_MHz": 8.95, "highest_NQR_line_MHz": 2.64}}}, "ground_state": {"method": "r²SCAN+U", "program": "dft", "energy_above_hull_meV_per_atom": 0, "magnetic_order": "antiferromagnetic"}, "notes_on_the_results": {"notes": ["By Löwdin's projections, O1's p orbital along the axis of Vzz holds 1.45 electrons, and the two across it 1.79 each on average; O2's p orbital along the axis of Vzz holds 1.46 electrons, and the two across it 1.77 each on average; O3's p orbital along the axis of Vzz holds 1.44 electrons, and the two across it 1.79 each on average. These counts move charge from anions to cations, so they compare only between sites with like neighbours, and to about 0.03 electron. In our tests such counts followed large changes of a gradient, but not always those of about 10%.", "Where the asymmetry is near 1, Vzz's sign and axis say little.", "The remaining notes are on the crystal's structure and ground state.", "The crystal's relaxation began in space group P-3m1 with 12 atoms in the primitive cell, and didn't keep that symmetry."]}, "run_times": {"this_property": ["r²SCAN+U single point with electric field gradients (24 atoms, 128 k-points, spin-polarised): 1.9 min on 4 vCPUs (Intel Xeon).", "r²SCAN+U single point (24 atoms, 128 k-points, spin-polarised): 3.3 min on 4 vCPUs (Intel Xeon).", "Together these used 21 vCPU-minutes."]}}